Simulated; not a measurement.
{"formula": "Ni2Mo3O8", "space_group": "P6_3mc", "property": "the gap in a hybrid made for molecules, with unscreened exchange at long range", "method": {"name": "a long-range corrected hybrid, starting from the crystal as relaxed in r²SCAN+U (U = 2.4 eV on Ni and 2.7 eV on Mo)", "program": "dft", "settings": {"hybrid": "CAM-B3LYP"}, "run_in": "CAM-B3LYP", "as_run": ["The DFT code calculated the crystal as relaxed in r²SCAN+U, with no atom moved and in its magnetic order, in CAM-B3LYP, which has 19% exact exchange at short range and 65% at long range, with parameters fitted to molecules."], "in_general": "CAM-B3LYP (Yanai et al., 2004) and LC-ωPBE (Vydrov and Scuseria, 2006) lack a crystal's screening. Spin–orbit coupling and zero-point motion are left out. Allowing for those, in our tests CAM-B3LYP's gaps were 1 to 3 eV too wide in semiconductors and main-group oxides, and LC-ωPBE's 4 to 5, reaching 5 and 7 with partly filled d shells. CAM-B3LYP was within about 1 eV in alkali halides and alkaline-earth fluorides. The DFT code gives the levels and the moments. Our own scripts find the band edges, taking levels between the k-mesh's points from a like hybrid of shorter range."}, "notes": ["The DFT code calculated the crystal as relaxed in r²SCAN+U, with no atom moved and in its magnetic order, in CAM-B3LYP, which has 19% exact exchange at short range and 65% at long range, with parameters fitted to molecules."], "values": {"band_gap_by_CAM-B3LYP_in_eV": 5.92}, "structure": {"cell": {"a": 5.745, "c": 9.937}, "sites": [["Ni", "2b", "1/3", "2/3", 0], ["Ni", "2b", "1/3", "2/3", 0.438], ["Mo", "6c", 0.1455, 0.8545, 0.7007], ["O", "2a", 0, 0, 0.0584], ["O", "2b", "1/3", "2/3", 0.8027], ["O", "6c", 0.1691, 0.8309, 0.3165], ["O", "6c", 0.4886, 0.5114, 0.5843]], "relaxed_in": "r²SCAN+U (U = 2.4 eV on Ni and 2.7 eV on Mo)", "starting_structure": "a calculated one from the Materials Cloud three-dimensional crystals database, as copied in the data set Massive Atomic Diversity"}, "notes_on_the_results": {"notes": ["Band gap (CAM-B3LYP): 5.92 eV, from the top of the valence bands at M in the minority spin to the bottom of the conduction bands at M in the other. The least direct gap within one spin is 5.95 eV, at M. r²SCAN+U's own gap is 2.25 eV, from M to K, and its least direct gap within one spin is 2.28 eV.", "Moments in CAM-B3LYP: Ni1 1.68 (1.67 before), Ni2 1.72 (1.70 before) μB, with a net moment of 4.00 μB per formula unit."]}, "run_times": {"this_calculation": ["CAM-B3LYP single point (26 atoms, 48 k-points, spin-polarised): 4.7 min on 16 vCPUs (Intel Xeon).", "The DFT code, double-range-separated hybrid single point with band energies (26 atoms, 48 k-points, bands at 4 k-points, spin-polarised): 9.8 min on 16 vCPUs (Intel Xeon).", "Together these used 3.8 vCPU-hours."]}}